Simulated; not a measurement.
{"formula": "LaAg3Au", "space_group": "P2_1/m", "property": "electric field gradients and quadrupole couplings", "method": {"name": "r²SCAN", "program": "dft", "known_error": "These runs use's own PAW data, which differ from the ground state's."}, "notes": ["The gradients are for atoms at rest. Vzz is the tensor's principal value of largest size. A coupling is the size of eQVzz/h, for the isotope's tabulated quadrupole moment Q (Stone, IAEA, INDC(NDS)-0833, 2021). A site's number counts its element's sites in the structure's order.", "Spin–orbit coupling is left out, which can move the gradients at and beside Au. In our tests it moved some heavy elements' by next to nothing, and Bi's in Bi₂Se₃ by over half."], "caution": "Some of these results are doubtful; see the notes after them.", "structure": {"cell": {"a": 5.74, "b": 5.743, "c": 6.535, "beta": 91.69}, "sites": [["La", "2e", 0.1638, 0.25, 0.1676], ["Ag", "2e", 0.9225, 0.25, 0.6094], ["Ag", "4f", 0.348, 0.0083, 0.6701], ["Au", "2e", 0.6583, 0.25, 0.9575]], "relaxed_in": "r²SCAN", "starting_structure": "a calculated one from the Alexandria database"}, "values": {"sites": {"La": {"Vzz_1e21_V_per_m2": 5.22, "asymmetry": 0.76, "isotope": "139La", "quadrupole_coupling_size_MHz": 26.0, "highest_NQR_line_MHz": 5.24}, "Ag1": {"Vzz_1e21_V_per_m2": 4.71, "asymmetry": 0.47}, "Ag2": {"Vzz_1e21_V_per_m2": 3.91, "asymmetry": 0.28}, "Au": {"Vzz_1e21_V_per_m2": -17.7, "asymmetry": 0.02, "Vzz_axis": "along c", "isotope": "197Au", "quadrupole_coupling_size_MHz": 234, "highest_NQR_line_MHz": 117}}}, "ground_state": {"method": "r²SCAN", "program": "dft", "energy_above_hull_meV_per_atom": 16, "magnetic_order": "none"}, "notes_on_the_results": {"notes": ["By Löwdin's projections in the DFT code, Au's d orbitals hold 9.66 electrons, and dxy + dx²−y² − (dxz + dyz)/2 − dz² is −0.03, with z along the axis of Vzz. These counts move charge from anions to cations, so they compare only between sites with like neighbours, and to about 0.03 electron. A positive imbalance makes Vzz more positive, but uneven p orbitals, which aren't counted, often outweigh it.", "The gradient at Au is less sure than the known error says. Those of linear gold(I) were 11 to 38% too small, and those of square-planar gold(III) up to 1.9 mm/s off, most of all where the measured one is near zero.", "At La, Ag1 and Ag2, a coarser mesh of k-points may change the gradient by up to a quarter, or by 0.04 × 10²¹ V/m² where it is small."]}, "run_times": {"this_property": ["r²SCAN single point with electric field gradients (10 atoms, 1,800 k-points): 65 s on 16 vCPUs (Intel Xeon).", "r²SCAN single point with electric field gradients on a coarser k-mesh as a check (10 atoms, 880 k-points): 40 s on 16 vCPUs (Intel Xeon).", "r²SCAN single point (10 atoms, 420 k-points): 21 s on 16 vCPUs (AMD EPYC).", "Together these used 34 vCPU-minutes."]}}